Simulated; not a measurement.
{"formula": "Rb4CuSi2O7", "space_group": "P-1", "property": "dielectric response", "method": {"name": "r²SCAN finite displacements for the vibrations and the Born charges, by forces and Berry phases, and HSE06 perturbation theory for the electronic permittivity, at 0 K, in its magnetic order", "program": "dft", "known_error": "In our tests of this method on magnetic insulators in which HSE06 gave a value, most of them with a U, the electronic permittivity was typically 5% from the measured one (12 crystals, whose mean errors reached 10%), and the static one typically 7% (15, many measured at room temperature, whose mean errors reached 21%)."}, "notes": ["Perturbation theory here doesn't take r²SCAN with spin, so the electronic permittivity is HSE06's, on the same structure.", "The indices and the reflectance, at normal incidence, hold well below the gap and above the vibrations, and the polarisability is by Clausius and Mossotti's relation. A single permittivity is a mean over directions, and the single index and the reflectance follow from the mean electronic permittivity. The principal indices are listed lowest first, and the birefringence is their spread.", "Tensors have x along a and y in the plane of a and b, and a Born tensor is that of the atom at its site's listed position, with a row for each direction of the field. An element's sites are numbered in the structure's order.", "The listed frequencies are harmonic, at Γ and transverse, with each degenerate set given once. Stability away from Γ wasn't calculated.", "The remaining notes are on the crystal's structure and ground state.", "r²SCAN can choose the wrong magnetic order, or give one to a crystal that really has none."], "caution": "The crystal's structure or ground state is in some doubt; see the notes after the results.", "values": {"static_permittivity": 6.11, "electronic_permittivity": 2.48, "ionic_permittivity": 3.63, "refractive_index": 1.57, "principal_refractive_indices": [1.531, 1.554, 1.635], "birefringence": 0.105, "reflectance_below_the_gap": 0.05, "electronic_polarisability_Å3_per_formula_unit": 20.4, "static_permittivity_tensor": [[5.34, -0.02, 0.32], [-0.02, 6.13, 0.64], [0.32, 0.64, 6.86]], "electronic_permittivity_tensor": [[2.42, 0.05, 0.02], [0.05, 2.5, 0.16], [0.02, 0.16, 2.51]], "born_charges_e": [{"site": "Rb1", "mean": 1.23, "tensor": [[1.34, 0.02, 0.01], [-0.01, 1.14, -0.19], [0, -0.13, 1.21]]}, {"site": "Rb2", "mean": 1.22, "tensor": [[1.21, -0.02, -0.13], [0.04, 1.26, 0.1], [-0.13, 0.06, 1.2]]}, {"site": "Cu", "mean": 1.23, "tensor": [[1.03, 0.51, -0.11], [0.49, 1.3, 0.97], [-0.08, 0.96, 1.36]]}, {"site": "Si", "mean": 2.84, "tensor": [[2.34, -0.05, 0.61], [0.04, 3.01, 0.56], [0.7, 0.43, 3.17]]}, {"site": "O1", "mean": -1.96, "tensor": [[-1.72, 0.26, -1.11], [0.05, -1.15, -0.12], [-1.24, 0.26, -3.0]]}, {"site": "O2", "mean": -1.59, "tensor": [[-1.53, -0.29, 0.09], [-0.19, -1.57, -0.49], [0.11, -0.43, -1.66]]}, {"site": "O3", "mean": -1.74, "tensor": [[-1.42, 0.15, -0.03], [0.11, -2.26, -0.04], [-0.05, -0.08, -1.52]]}, {"site": "O4", "mean": -1.61, "tensor": [[-1.59, -0.19, 0.07], [-0.26, -1.65, -0.35], [0.04, -0.45, -1.58]]}], "infrared_active_frequencies_cm-1": [63, 77, 82, 89, 110, 116, 127, 130, 170, 199, 319, 325, 353, 452, 459, 498, 508, 815, 856, 995, 1013], "permittivity_that_each_adds": [0.52, 0.04, 0.08, 0.13, 0.47, 0.36, 0.26, 0.46, 0.34, 0.1, 0.12, 0.01, 0.0, 0.14, 0.04, 0.17, 0.13, 0.04, 0.06, 0.09, 0.07], "other_optical_frequencies_cm-1": [58, 73, 82, 90, 97, 106, 149, 181, 237, 273, 306, 371, 457, 538, 626, 842, 876, 1006], "highest_polar_longitudinal_frequency_cm-1": 1063}, "structure": {"cell": {"a": 6.279, "b": 7.131, "c": 7.156, "alpha": 114.57, "beta": 100.43, "gamma": 107.86}, "sites": [["Rb", "2i", 0.1804, 0.4204, 0.7791], ["Rb", "2i", 0.4357, 0.9567, 0.7235], ["Cu", "1a", 0, 0, 0], ["Si", "2i", 0.2825, 0.4202, 0.275], ["O", "1h", 0.5, 0.5, 0.5], ["O", "2i", 0.0245, 0.2599, 0.267], ["O", "2i", 0.2957, 0.6415, 0.2628], ["O", "2i", 0.3133, 0.2296, 0.0638]], "relaxed_in": "r²SCAN", "starting_structure": "a calculated one from the Materials Project"}, "ground_state": {"method": "r²SCAN", "program": "dft", "energy_above_hull_meV_per_atom": 1, "magnetic_order": "antiferromagnetic"}, "notes_on_the_results": {"notes": ["Of the 3.63 that the ions add to the mean permittivity, 0.52 comes from the vibration at 63 cm⁻¹ (kinetic energy 40% O, 35% Rb and 19% Cu), 0.47 from that at 110 cm⁻¹ (45% Rb and 41% O) and 0.46 from that at 130 cm⁻¹ (39% O, 27% Cu and 27% Rb). The polar vibrations' mean frequency, weighted by what each adds and taken over inverse squares, is 111 cm⁻¹.", "The lowest optical vibration's kinetic energy is 99% Rb, and the highest one's 84% O and 15% Si.", "The structure's symmetry forbids piezoelectricity.", "For comparison, the crystal was relaxed again and calculated wholly in PBEsol, with a U of 7 eV on Cu. Its volume there is 0.8% smaller. Its gap on the k-mesh is then 1.72 eV. That gives a mean electronic permittivity of 2.78 and a static one of 6.86, with the lowest vibration at 56 cm⁻¹. That relaxation, and any run in PBEsol with phonons or Berry phases, count in this record's times, but not in its values.", "The remaining notes are on the crystal's structure and ground state.", "Without a U, the gap in r²SCAN of a compound with moments on an open d shell can be several times too narrow."]}, "run_times": {"this_property": ["r²SCAN finite-difference Γ-point phonons with their ground state (28 atoms, 32 k-points, spin-polarised): 9.4 min on 16 vCPUs (AMD EPYC).", "r²SCAN single point with Berry-phase polarisation, 43 runs (28 atoms, 60 k-points, spin-polarised): 15 to 94 s each on 16 vCPUs, summing to 30 min.", "HSE06 single point (28 atoms, 12 k-points, spin-polarised): 50 s on 16 vCPUs (Intel Xeon).", "HSE06 DFPT permittivity and Born charges with their ground state (28 atoms, 12 k-points, further k-points of its own for the field's response, spin-polarised): 5.7 min on 32 vCPUs (AMD EPYC).", "PBEsol+U single point, 3 runs (28 atoms, spin-polarised): from 10 s (24 k-points) to 22 s (80 k-points) on 16 vCPUs (AMD EPYC), summing to 42 s.", "PBEsol+U search for the lowest filling of the orbitals (28 atoms, 6 k-points, spin-polarised, light settings): 23 s on 4 vCPUs (AMD EPYC).", "PBEsol+U relaxation (28 atoms, 24 k-points, spin-polarised, 5 steps): 22 s on 16 vCPUs (AMD EPYC).", "PBEsol+U single point with band energies, 2 runs (28 atoms, 80 k-points, spin-polarised): 18 s (bands at 30 k-points) and 48 s (bands at 80 k-points) on 16 vCPUs (AMD EPYC).", "PBEsol+U DFPT Γ-point phonons, permittivity and Born charges with their ground state (28 atoms, 32 k-points, further k-points of its own for the field's response, spin-polarised): 3.0 min on 16 vCPUs (AMD EPYC).", "Together these used 15 vCPU-hours."]}}